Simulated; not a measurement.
{"formula": "Cs2PuO2Br4", "space_group": "P2_1/c", "property": "orbital make-up of the electronic states", "method": {"name": "r²SCAN+U (U = 1 eV on Pu), with Löwdin's projections of the states", "program": "dft", "known_error": "We haven't tested it with a U on an f shell, and without a U another choice of orbitals often changes a share by 10 to 60% of itself, and typically moves a centre by 0.1 eV, or by 0.3 for an early metal's d and 0.7 for a metal's p."}, "notes": ["The DFT code projects the states on free atoms' orbitals, made orthogonal by Löwdin's method, and our own script averages over energy, so counts and shares are approximate.", "A shell's centre is the mean energy of the middle 80% of its filled states, over all its element's atoms, and its marks are the means around their 10% and 90% points. Its count includes its share of the bonds, so a formally empty shell has one too.", "What a shell has below the lowest energy that is counted, as in the 2s bands of N, O and F, is left out, so its count can be short.", "Energies are from the valence-band top, and states are counted down to −12 eV, or −17 for Cs 5p. A shell may have gaps between its marks, so its centre is a mean and needn't be a level. Weight in a distant band can pull a mark far out, and the centre too.", "The U lowers the filled states of the shell that it acts on and raises the empty ones, so these figures depend on its size.", "In reality the 5f states of Pu are much changed by spin–orbit coupling and by correlation, which are left out, so their figures are only a rough guide.", "The shares of the highest filled and the lowest empty state are means over any states that are degenerate with them. Those within 0.3 eV can differ, since a flatter band nearby can outweigh that state.", "The rest of the states lies in shells that aren't named, such as most elements' outer s, or in no orbital, as between the atoms. Most metals' empty p shells aren't projected on, so their neighbours' counts and shares take in part of that weight.", "The empty d shell of Cs isn't projected on, so the other atoms' shares take in part of that weight.", "The d shell of Pu is wide enough to take in part of the neighbours' states, so its weight in the filled states can be too high.", "These states are calculated without spin–orbit coupling, which would split Br 4p and Cs 5p.", "The remaining notes are on the crystal's structure and ground state.", "r²SCAN+U can choose the wrong magnetic order, or give one to a crystal that really has none."], "caution": "The crystal's structure or ground state is in some doubt; see the notes after the results.", "values": {"filled_shells": {"Cs 5p": {"electrons_per_atom": 6.0, "centre_eV": -6.44, "lower_mark_eV": -6.5, "upper_mark_eV": -6.3}, "Pu 6d": {"electrons_per_atom": 1.7, "centre_eV": -3.02, "lower_mark_eV": -4.3, "upper_mark_eV": -1.1}, "Pu 5f": {"electrons_per_atom": 4.9, "centre_eV": -2.27, "lower_mark_eV": -3.5, "upper_mark_eV": -0.6}, "O 2p": {"electrons_per_atom": 4.1, "centre_eV": -3.74, "lower_mark_eV": -4.1, "upper_mark_eV": -2.6}, "Br 4p": {"electrons_per_atom": 5.5, "centre_eV": -0.81, "lower_mark_eV": -1.8, "upper_mark_eV": -0.2}}, "shares_within_0.3_eV_of_the_valence_band_top_percent": {"Br 4p": 92, "Pu 5f": 4, "O 2p": 2, "Pu 6d": 1, "the rest": 1}, "shares_within_0.3_eV_of_the_conduction_band_bottom_percent": {"Pu 5f": 88, "Br 4p": 11, "the rest": 1}, "shares_of_the_highest_filled_state_percent": {"Br 4p": 99, "the rest": 1}, "shares_of_the_lowest_empty_state_percent": {"Pu 5f": 88, "Br 4p": 11, "the rest": 2}, "other_spins_edge_below_the_valence_band_top_eV": 0.01, "other_spins_edge_above_the_conduction_band_bottom_eV": 0.38, "top_and_bottom_have_opposite_spins": false}, "structure": {"cell": {"a": 6.39, "b": 9.922, "c": 10.108, "beta": 105.02}, "sites": [["Cs", "4e", 0.3163, 0.1171, 0.6583], ["Pu", "2a", 0, 0, 0], ["O", "4e", 0.2023, 0.0985, 0.9622], ["Br", "4e", 0.1638, 0.0603, 0.2815], ["Br", "4e", 0.2587, 0.7348, 0.5287]], "relaxed_in": "r²SCAN+U (U = 1 eV on Pu)", "starting_structure": "a guess, made by putting other elements into another crystal's structure, and relaxing or resizing it with learned potentials"}, "ground_state": {"method": "r²SCAN+U", "program": "dft", "energy_above_hull_meV_per_atom": 91, "magnetic_order": "ferromagnetic", "kind_of_order_is_decided_in_this_method": false}, "notes_on_the_results": {"notes": ["The highest energy at which Cs 5p holds most of the states is −6.33 eV, and the next band begins 2.15 eV above that.", "The remaining notes are on the crystal's structure and ground state.", "The ground state's moments on plutonium are the spins alone, without the orbital moments that spin–orbit coupling brings. The real moments on plutonium, and their order, may be quite different, or they may vanish.", "The magnetic order is undecided, since the lowest states are too close to rank with confidence.", "The electrons with a U may settle in several states, and this is the lowest that a search found in this cell."]}, "run_times": {"this_property": ["r²SCAN+U single point with density of states (18 atoms, 36 k-points, 324-point k-mesh for the density of states, spin-polarised): 3.4 min on 16 vCPUs (Intel Xeon)."]}}